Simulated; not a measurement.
{"step": "CH3CH2I* → CH2CH2I* + H*", "covered_by": "acac*, 4 in the cell, or 2.3 a nm²", "abbreviations": {"acac": "acetylacetonate, C5H7O2"}, "face": "Mo(110)", "about": "Part of a network of reactions for the thermal atomic layer deposition of Mo on itself. The slab was cut from the crystal at rev-vdW-DF2's lattice (a = 3.149 Å), and is 6.7 Å thick, with its lowest 50% of atoms held. In rev-vdW-DF2's tests of this slab with Cl, CO and an adatom, a finer k-mesh than the energies' moved an energy of adsorption by up to 0.03 eV (1.5%), a wider cell (where the site was the same) by 0.02 eV (0.8%), and more held layers by 0.02 eV (0.9%), where the percentages are of those energies' mean size. ", "method": "Plane-wave PAW DFT in our DFT code. rev-vdW-DF2 made the structures and vibrations, from starts that learned potentials proposed, and r²SCAN+rVV10, optB88-vdW and RPBE are single points on those structures. optB88-vdW is close kin to rev-vdW-DF2, so their agreement shows little. RPBE has no dispersion, so it binds large fragments too weakly, to the slab and to each other. A star marks what is adsorbed. Energies are electronic, with no zero-point energy unless they say so. PET-MAD ran with D3 dispersion. The slab is Mo100, with its lowest 50 atoms held, in a cell of 1.75 nm² by 25 Å, with a dipole correction. Its k-mesh is 2×2 shifted for structures and 3×3 for energies, which are extrapolated from a Gaussian smearing of 0.2 eV. Each energy had a search for lower electronic states. rev-vdW-DF2's also tested for a magnet, and the other methods have spin only where it found one. In a bond or a structure the slab's atoms are marked (s) and the layer's (l), and z is from the slab's highest atom under the layer alone. Atoms count as bonded within 1.22 times the sum of their covalent radii plus 0.1 Å, and hollows of different stacking aren't told apart. Wavenumbers are with the slab held still, so by the reduced mass the stretch of a bond to one of its atoms is too low, by up to about half where that atom is much the lighter. The layer is held still too, so the stretch of a heavy atom's bond to one of its light atoms can be several times too low. The layer's copies are spectators, and whatever the equation names is added to them. Every structure has that same count, which stay whole on the slab but are arranged anew, and its energy is taken against the layer alone, as its own search arranged it, which needn't be the lowest way. What is added can squeeze the spectators into the rest of a small cell, which can cost more than on a wide face at this coverage. Only a metal atom that is added, bare or in a complex, may bond to spectators, and not if one of its ligands is their like. Any other bond to one counts as another species, and so as another step. Whether such a layer would form, or last at a process's temperature, isn't tested here. Each reactant and product is at its lowest found, in a cell of its own with the whole layer.", "the_layer_alone_in_rev-vdW-DF2": {"copies_by_their_bonds": {"C to 1 Mo (×2); C to 2 Mo; O to 2 Mo (×2)": 3, "C to 2 Mo (×3); O to 2 Mo; O to 3 Mo": 1}}, "search": "The learned potential PET-MAD began 18 scans and 40 guesses with the bonds half made, tried tops in 112 further arrangements of the spectators, and refined the lowest. DFT tried 3 of its lowest paths, and a lower one may exist. Moves between sites, of the spectators too, are taken to be faster than the step.", "known_errors": ["Against 15 barriers of small molecules on Ru, Rh, Ir and NiAl, derived from measurements (three are those of functionals that match molecular beams, one of them RPBE), the mean absolute error was 0.41 eV (46% of the mean size) in rev-vdW-DF2, 0.50 (55%) in r²SCAN+rVV10, 0.35 (39%) in optB88-vdW and 0.16 (18%) in RPBE. On average rev-vdW-DF2 put the 7 from the gas 0.56 eV (77%) too low, the 5 splittings on the surface 0.29 eV (31%) too low and the 3 recombinations 0.28 eV (22%) too high. In rev-vdW-DF2, 29 differences between them of over 0.2 eV (0.87 on average) were 58% off, and 86% had the right sign. So rev-vdW-DF2 missed our pass mark (0.2 eV and 25%, with differences under 50% off and 85% right in sign). RPBE met it. Trends between faces are barely tested. No measured case had a halogen, a precursor or a large ligand, or was on Mo or a silicide.", "That check is of clean faces. Among spectators only two values were checked, water's binding among O on Ru and CO's barrier to burning among O on Rh (with 0.44 of a layer, against the measured 0.5), and the mean absolute error was 0.18 eV (20% of the mean size) in rev-vdW-DF2, 0.33 (37%) in r²SCAN+rVV10, 0.18 (21%) in optB88-vdW and 0.27 (30%) in RPBE. These are too few for a pass.", "A lower arrangement may exist. A fragment that is no step's reactant has seldom had such a start.", "Of 161 random states and tops on covered faces, a search twice as long from another seed found one lower by over 0.1 eV for 29 (18%), by 1.12 eV at most, and only a higher one for 25. It found one for 1 of the 2 that had none.", "In 14 random cases with no spin in the narrower cells, VASP's r²SCAN+rVV10 gave the saddles' heights over their two ends within 0.008 eV of this program's on average (1.0% of their mean size), and 0.04 eV at worst."], "outcome": "On the lowest proposed path DFT couldn't converge this step's saddle, so the barrier is only an estimate, which may be too high or too low. The top is no stationary point: DFT relaxed it with its reacting coordinates held where PET-MAD's path was highest, and with springs on any other bond within the adsorbate that was about to part. Its distances from the slab were held too, as a first relaxation slid away from that point or was otherwise unsound. ", "in_rev-vdW-DF2": {"apart": {"CH3CH2I*": "I to 2 Mo", "H*": "H to 3 Mo"}, "at_the_top": {"bonds_to_the_slab_Å": {"C1–Mo(s)": [2.57], "H3–Mo(s)": [2.04], "I8–Mo(s)": [2.76, 2.9, 3.13]}, "own_bonds_Å": {"C1–H2": 1.1, "C1–H3": 1.17, "C1–H4": 1.13, "C1–C5": 1.47, "C5–H6": 1.09, "C5–H7": 1.09, "C5–I8": 2.5}, "bader_charge_e": -0.37, "bader_charges_e": {"C1": -0.09, "H2": 0.05, "H3": -0.03, "H4": -0.02, "C5": -0.13, "H6": 0.04, "H7": 0.01, "I8": -0.19}, "work_function_eV": {"the_layer_alone": 3.74, "with_it": 3.48}, "wavenumbers_cm-1": "61i 66 81 121 133 198 269 298 480 611 828 885 986 1067 1177 1254 1340 1414 1495 2163 2564 3015 3033 3104", "to_the_nearest_spectators_Å": ["H2–H(l) 2.05", "I8–H(l) 3.02", "I8–O(l) 3.46"]}}, "notes": ["CH2CH2I* has no energy on this layer, as no state was found in which both stay whole, with no bond between them that would count as another species.", "Some of the clean face's values are from a cell of another width.", "The clean face's top is no saddle.", "Past the top further bonds part, to give C2H4* + H* + I*, so the path doesn't end at the equation's products.", "Where a top lies below the reactants or the products, the barrier is only the rise to the higher of those.", "In RPBE the reactant lies above the free molecule at this structure, so barriers and rates from that state mean little there."], "doubts": ["The barrier to getting through the layer from the gas has no estimate here, and may be what limits this step."], "run_times": ["a search for a fragment's layers with the learned potential PET-MAD (212 atoms): 4,289 s on 16 vCPUs (AMD EPYC).", "anneals by molecular dynamics, and relaxations with a learned potential, and not DFT (156 atoms): 136 s on one shared H100.", "relaxations with a learned potential, and not DFT (156 atoms): 3 s on one shared H100.", "rev-vdW-DF2 relaxation of a slab in our DFT code, 4 runs (156 atoms): 498 to 811 s each on 16 vCPUs (AMD EPYC).", "a run of our DFT code that needed more memory, 3 runs (156 to 164 atoms): 304 to 492 s each on 16 vCPUs (AMD EPYC, Intel Xeon).", "rev-vdW-DF2 single point on a slab in our DFT code, with a search for lower electronic states, 3 runs (156 to 164 atoms): 426 to 485 s each on 32 vCPUs (AMD EPYC, Intel Xeon).", "a search for a fragment's poses with the learned potential PET-MAD (108 atoms): 541 s on 16 vCPUs (AMD EPYC).", "a search for a step's saddles with the learned potential PET-MAD, 2 runs (108 to 164 atoms): 1,198 to 3,597 s each on 16 vCPUs (AMD EPYC, Intel Xeon).", "a search for a fragment's poses among spectators with the learned potential PET-MAD (164 atoms): 1,266 s on 16 vCPUs (Intel Xeon).", "rev-vdW-DF2 search for a saddle and its ends in our DFT code, with the learned potential PET-MAD choosing the steps, 2 runs (164 atoms): 9,825 to 12,221 s each on 16 vCPUs (AMD EPYC, Intel Xeon).", "r²SCAN+rVV10 single point on a slab in our DFT code, with a search for lower electronic states, 2 runs (156 to 164 atoms): 420 to 968 s each on 16 vCPUs (AMD EPYC, Intel Xeon).", "optB88-vdW single point on a slab in our DFT code, with a search for lower electronic states, 2 runs (156 to 164 atoms): 179 to 273 s each on 16 vCPUs (AMD EPYC, Intel Xeon).", "RPBE single point on a slab in our DFT code, with a search for lower electronic states, 2 runs (156 to 164 atoms): 149 to 182 s each on 16 vCPUs (AMD EPYC, Intel Xeon).", "rev-vdW-DF2 single point on a slab in our DFT code, with a search for lower electronic states (156 atoms): 78 s on 16 vCPUs (AMD EPYC).", "rev-vdW-DF2 relaxation of a held top in our DFT code, with the learned potential PET-MAD choosing the steps, 2 runs (164 atoms): 816 to 1,073 s each on 16 vCPUs (Intel Xeon).", "rev-vdW-DF2 force constants of an adsorbate by finite differences in our DFT code, 2 runs (164 atoms): 1,314 to 1,389 s each on 16 vCPUs (Intel Xeon)."]}